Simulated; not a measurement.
{"formula": "MnRuPtZn", "space_group": "F-43m", "property": "relaxed structure and formation energy", "method": {"name": "r²SCAN", "program": "dft", "known_error": "On magnetic metals in our tests, it missed measured formation enthalpies by 0.08 eV per atom and volumes by 2% on average. Its competing phases and elements may have used any of our builds. Put on one zero, their energies agreed within 0.13 meV per atom in nine of ten, but about one magnetic run in fifty ended in another state."}, "notes": ["A learned potential took the relaxation's first steps, and DFT finished it. No distortion of lower symmetry was looked for, except any that an order of spins or orbitals brings, so the crystal may be unstable against one.", "The values with spin–orbit coupling rest on a further run, with no atom moved and the spins started along c. All the others leave it out.", "The hull is built from a list of measured and predicted phases of these elements, in the same method. Most of those were relaxed by a learned potential and then loosely by DFT, which in a few left the potential's cell as it was.", "In our tests the cohesive energies of 22 transition metals missed by 0.4 eV per atom on average, and a compound carries its elements' errors in proportion.", "The states at the Fermi level are averaged over about 0.1 eV.", "Our list of phases has no other structure of this formula, so none was compared.", "r²SCAN can give a metal moments that are too large, or that the real one lacks, and can choose the wrong order."], "values": {"formation_energy_eV_per_atom": -0.357, "energy_above_hull_meV_per_atom": 81, "cohesive_energy_eV_per_atom": 4.53, "band_gap_eV": 0.0, "states_at_fermi_level_per_eV_per_atom": 0.59, "unenhanced_sommerfeld_coefficient_mJ_per_K2_per_mol_of_atoms": 1.38, "density_g_per_cm3": 12.54, "volume_Å3_per_atom": 13.79, "magnetic_order": "antiferromagnetic", "kind_of_order_is_decided_in_this_method": true, "net_moment_μB_per_formula_unit": 0.0, "formation_energy_with_spin_orbit_eV_per_atom": -0.348, "band_gap_with_spin_orbit_eV": 0.0, "states_at_fermi_level_with_spin_orbit_per_eV_per_atom": 0.59, "dimensions_of_bonding": 3, "is_polar": false, "nearest_neighbours_Å": {"Mn–Pt": 2.62, "Ru–Zn": 2.62}, "neighbours": {"Mn": "4 Pt at 2.62 Å, 4 Ru at 2.62 Å and 6 Zn at 3.02 Å", "Ru": "4 Zn at 2.62 Å, 4 Mn at 2.62 Å and 6 Pt at 3.02 Å", "Pt": "4 Mn at 2.62 Å, 4 Zn at 2.62 Å and 6 Ru at 3.02 Å", "Zn": "4 Ru at 2.62 Å, 4 Pt at 2.62 Å and 6 Mn at 3.02 Å"}, "lowest_mixture_of_other_formulas": [{"formula": "MnPt", "space_group": "P4/mmm", "share_of_atoms": 0.5, "formation_energy_eV_per_atom": -0.76, "structure_is_from": "the Materials Project"}, {"formula": "RuZn3", "space_group": "I4/mmm", "share_of_atoms": 0.333, "formation_energy_eV_per_atom": -0.175, "structure_is_from": "the Materials Project"}, {"formula": "Ru", "share_of_atoms": 0.167}], "energy_above_that_mixture_meV_per_atom": 81}, "structure": {"cell": {"a": 6.042}, "sites": [["Mn", "4a", 0, 0, 0], ["Ru", "4c", 0.25, 0.25, 0.25], ["Pt", "4d", 0.75, 0.75, 0.75], ["Zn", "4b", 0.5, 0.5, 0.5]], "relaxed_in": "r²SCAN", "before_relaxation": {"source": "a calculated one from the Alexandria database", "space_group": "F-43m", "cell": {"a": 6.07}, "sites": [["Mn", "4a", 0, 0, 0], ["Ru", "4c", 0.25, 0.25, 0.25], ["Pt", "4d", 0.75, 0.75, 0.75], ["Zn", "4b", 0.5, 0.5, 0.5]]}}, "notes_on_the_results": {"notes": ["The formation energy is relative to antiferromagnetic δ-Mn (lower in r²SCAN than its usual form), hcp Ru, fcc Pt and hcp Zn."]}, "run_times": {"relaxation_and_ground_state": ["The learned potential PET-OMat, first guess at the structure, which DFT may not use (4 atoms): 7 s on 4 vCPUs (AMD EPYC).", "r²SCAN single point, 2 runs (4 atoms, spin-polarised): 13 s (6×6×6 k-mesh) and 15 s (9×9×9 k-mesh, light settings) on 4 vCPUs (Intel Xeon).", "r²SCAN relaxation (4 atoms, 9×9×9 k-mesh, spin-polarised, 4 steps): 16 s on 4 vCPUs (Intel Xeon).", "r²SCAN relaxation, 2 runs (spin-polarised): 11 s (4 atoms, 16×16×16 k-mesh, 5 steps) and 14 s (8 atoms, 392 k-points, 4 steps) on 16 vCPUs.", "r²SCAN single point, 6 runs (spin-polarised): from 11 s (4 atoms, 9×9×9 k-mesh, light settings) to 54 s (8 atoms, 864 k-points) on 4 vCPUs (Intel Xeon), summing to 2.8 min.", "r²SCAN single point (16 atoms, 256 k-points, spin-polarised, light settings): 9 s on 16 vCPUs (AMD EPYC).", "r²SCAN single point with band energies (8 atoms, 864 k-points, bands at 213 k-points, spin-polarised): 18 s on 16 vCPUs (AMD EPYC).", "r²SCAN single point with density of states (8 atoms, 196 k-points, 1,568-point k-mesh for the density of states, spin-polarised): 11 s on 16 vCPUs (AMD EPYC).", "r²SCAN+SOC single point with density of states (8 atoms, 196 k-points, 1,568-point k-mesh for the density of states): 38 s on 16 vCPUs (AMD EPYC).", "Together these used 42 vCPU-minutes."]}}